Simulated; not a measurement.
{"formula": "In2Te", "space_group": "Cmcm", "property": "band gap", "method": {"name": "HSE06, without phonons or spin–orbit coupling, but for the values that name the coupling", "program": "dft", "known_error": "In our tests HSE06 closed several narrow gaps, of up to 0.3 eV, and an optical one of 0.75 eV. A zero can also be false where the real crystal has a lower symmetry."}, "notes": ["The calculation keeps the crystal's symmetry, so it could miss a gap that needs orbitals or charges to order, or atoms to pair."], "caution": "The crystal's structure or ground state is in some doubt; see the notes after the results.", "values": {"band_gap_eV": 0.0, "band_gap_with_spin_orbit_eV": 0.0}, "structure": {"cell": {"a": 4.346, "b": 13.097, "c": 6.294}, "sites": [["In", "4c", 0, 0.0102, 0.25], ["In", "4c", 0, 0.3408, 0.25], ["Te", "4c", 0, 0.674, 0.25]], "relaxed_in": "r²SCAN+rVV10", "starting_structure": "a calculated one from the Alexandria database"}, "ground_state": {"method": "r²SCAN+rVV10", "program": "dft", "energy_above_hull_meV_per_atom": 41, "band_gap_eV": 0.0, "band_gap_with_spin_orbit_eV": 0.0, "magnetic_order": "none"}, "notes_on_the_results": {"notes": ["When HSE06 is made self-consistent with spin–orbit coupling, there is still no gap.", "The remaining notes are on the crystal's structure and ground state.", "Another structure of this formula, one from Alexandria in space group P-3m1, lies 17 meV per atom below the crystal."]}, "run_times": {"this_property": ["HSE06 single point with band energies (6 atoms, 72 k-points, bands at 7 k-points): 17 s on 16 vCPUs (AMD EPYC).", "r²SCAN+SOC single point with band energies (6 atoms, 144 k-points, with a search for the band edges over many further k-points): 13 s on 16 vCPUs (AMD EPYC).", "HSE06+SOC single point with band energies (6 atoms, 72 k-points, bands at 4 k-points): 1.9 min on 16 vCPUs (AMD EPYC).", "r²SCAN single point, 2 runs (6 atoms): 6 s (48 k-points) and 17 s (480 k-points) on 4 vCPUs (AMD EPYC).", "r²SCAN single point with band energies (6 atoms, 270 k-points, bands at 204 k-points): 8 s on 16 vCPUs (AMD EPYC).", "Together these used 42 vCPU-minutes."]}}